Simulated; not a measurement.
{"formula": "C12H12ClNO5", "space_group": "P2_1", "property": "refractive index and optical absorption", "method": {"name": "r²SCAN+rVV10 by independent particles, moved to HSE06's gap, without excitons, local fields, phonons or spin–orbit coupling", "program": "dft", "known_error": "In our tests on three crystals of molecules or rare-gas atoms the refractive index was 6 to 9% too high, partly because their relaxed cells are denser than the measured ones."}, "notes": ["Local fields, which are strong in a molecule or a molecular ion, would lower the index most along its bonds, and can halve the birefringence, though they hardly changed a carbonate's.", "The onsets rest on HSE06's gap, which is too narrow in such crystals, and leave out excitons, which lower a real edge and so take back much of that error, or reverse it. In our two tests, that gap lay 0.3 and 0.4 eV above the measured edge of absorption.", "Coordinates of k are in the reciprocal axes of the conventional cell.", "The remaining notes are on the crystal's structure and ground state.", "In a crystal of molecules, the gap in r²SCAN+rVV10 was typically 35 to 45% narrower than by G₀W₀ in our tests."], "values": {"refractive_index_at_long_wavelengths": 1.7, "electronic_permittivity": 2.89, "refractive_index_at_589_nm": 1.73, "refractive_index_at_589_nm_by_polarisation": {"at 50° from a": 1.67, "along b": 1.72, "at 36° from c": 1.8}, "birefringence_at_long_wavelengths": 0.115, "birefringence_at_589_nm": 0.13, "abbe_number": 31, "onset_of_direct_absorption_at_1_per_μm_eV": 4.79, "onset_above_band_gap_eV": 0.03, "onset_of_direct_absorption_at_10_per_μm_eV": 4.95, "direct_absorption_at_589_nm_per_μm": 0, "efficiency_of_an_ideal_solar_cell_0.5_μm_thick_by_direct_absorption_percent": 0.0}, "structure": {"cell": {"a": 8.525, "b": 5.688, "c": 12.7, "beta": 104.7}, "sites": [["C", "2a", 0.0499, 0, 0.3222], ["C", "2a", 0.074, 0.2627, 0.1641], ["C", "2a", 0.1084, 0.0504, 0.2205], ["C", "2a", 0.1089, 0.2022, 0.4053], ["C", "2a", 0.1356, 0.4818, 0.7016], ["C", "2a", 0.1317, 0.3051, 0.0729], ["C", "2a", 0.2032, 0.8826, 0.1856], ["C", "2a", 0.2247, 0.1342, 0.0391], ["C", "2a", 0.2609, 0.9229, 0.0943], ["C", "2a", 0.3606, 0.361, 0.5149], ["C", "2a", 0.3892, 0.662, 0.7814], ["C", "2a", 0.4462, 0.8466, 0.7144], ["H", "2a", 0.0017, 0.3958, 0.1909], ["H", "2a", 0.0343, 0.7028, 0.3932], ["H", "2a", 0.1045, 0.4686, 0.0283], ["H", "2a", 0.2331, 0.7209, 0.231], ["H", "2a", 0.2935, 0.5243, 0.5168], ["H", "2a", 0.3346, 0.7925, 0.0669], ["H", "2a", 0.3369, 0.0426, 0.4382], ["H", "2a", 0.4036, 0.8095, 0.6276], ["H", "2a", 0.4032, 1.021, 0.7289], ["H", "2a", 0.4293, 0.4868, 0.7658], ["H", "2a", 0.4277, 0.7002, 0.8683], ["H", "2a", 0.4213, 0.3466, 0.2642], ["O", "2a", 0.0213, 0.3542, 0.4259], ["O", "2a", 0.1177, 0.7888, 0.369], ["O", "2a", 0.197, 0.3124, 0.6702], ["O", "2a", 0.2122, 0.6616, 0.7566], ["O", "2a", 0.4967, 0.8327, 0.439], ["N", "2a", 0.2728, 0.188, 0.4515], ["Cl", "2a", 0.297, 0.1861, 0.925]], "relaxed_in": "r²SCAN+rVV10", "starting_structure": "a measured one from the Crystallography Open Database"}, "ground_state": {"method": "r²SCAN+rVV10", "program": "dft", "energy_above_hull_meV_per_atom": 249, "magnetic_order": "none"}, "notes_on_the_results": {"notes": ["Every transition is moved up by 1.04 eV, which makes the least direct gap 4.77 eV, as in HSE06. That is also its band gap.", "The transition across r²SCAN+rVV10's least direct gap, at the zone-boundary point k = (0.5, 0, 0), is forbidden or nearly so: its Kane energy 2|p|²/m is under 0.01 eV. The first transition at that point whose mean Kane energy is 1 eV or more lies 0.96 eV higher.", "Some polarisation reaches 1 per μm at 4.78 eV, and at 4.95 eV all of them do, a spread of 0.18 eV. The first polarisation lies at 5° from c and the last along b, 90° apart.", "Up to 12 eV, the mean ε₂, smoothed by 0.1 eV, has peaks of 1.0 at 5.0 eV, 4.7 at 6.3 eV, 1.1 at 7.8 eV and 1.1 at 8.4 eV.", "The remaining notes are on the crystal's structure and ground state.", "Its volume ends 9% smaller than in the measured structure from which it began. The calculation leaves out thermal and zero-point expansion."]}, "run_times": {"this_property": ["HSE06 single point with band energies (62 atoms, 12 k-points, bands at 6 k-points): 52 s on 16 vCPUs (Intel Xeon).", "r²SCAN+rVV10 single point with independent-particle optics (62 atoms, 36 k-points, 18-point k-mesh for the optics, 249 bands, k·p interpolation between the k-points): 31 s on 16 vCPUs (AMD EPYC).", "r²SCAN+rVV10 single point with independent-particle optics (62 atoms, 36 k-points, 1 k-point for the optics, 93 empty bands): 60 s on 16 vCPUs (Intel Xeon).", "Together these used 38 vCPU-minutes."]}}